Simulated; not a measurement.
{"formula": "LaCo2AlC", "space_group": "Cmcm", "property": "electric field gradients and quadrupole couplings", "method": {"name": "r²SCAN", "program": "dft", "known_error": "In our tests on 74 crystals, none a known magnet or with a U, 83 quadrupole couplings lay typically 10% from the measured ones, but small ones can be far off, and in four salts with nearly degenerate d orbitals Fe's Mössbauer splittings were mostly 1.6 to 3 times too large."}, "notes": ["The gradients are for atoms at rest. Vzz is the tensor's principal value of largest size. A coupling is the size of eQVzz/h, for the isotope's tabulated quadrupole moment Q (Stone, IAEA, INDC(NDS)-0833, 2021).", "The gradients are those of the magnetic state, whose order, uneven filling of the orbitals or slight distortion can give a site a gradient or an asymmetry that the structure's symmetry forbids. Where it makes a site's atoms differ, the largest is given. An NQR line leaves out the hyperfine field of that order, which would split it.", "The remaining notes are on the crystal's structure and ground state.", "r²SCAN puts the magnetic metals Cr, Fe and Co too low in energy beside many of their compounds, so one that has been made can seem unstable, most of all where that element is among its competing phases."], "caution": "Some of these results are doubtful; see the notes after them.", "structure": {"cell": {"a": 4.124, "b": 10.812, "c": 6.794}, "sites": [["La", "4c", 0, 0.4386, 0.25], ["Co", "8f", 0, 0.1575, 0.0671], ["Al", "4c", 0, 0.7231, 0.25], ["C", "4a", 0, 0, 0]], "relaxed_in": "r²SCAN", "starting_structure": "a calculated one from the Alexandria database"}, "values": {"sites": {"La": {"Vzz_1e21_V_per_m2": -10.3, "asymmetry": 0.07, "isotope": "139La", "quadrupole_coupling_size_MHz": 51.4, "highest_NQR_line_MHz": 11.0}, "Co": {"Vzz_1e21_V_per_m2": -3.05, "asymmetry": 0.82, "isotope": "59Co", "quadrupole_coupling_size_MHz": 30.9, "highest_NQR_line_MHz": 6.16}, "Al": {"Vzz_1e21_V_per_m2": 2.51, "asymmetry": 0.46, "Vzz_axis": "along b", "isotope": "27Al", "quadrupole_coupling_size_MHz": 8.91, "highest_NQR_line_MHz": 2.58}, "C": {"Vzz_1e21_V_per_m2": -2.78, "asymmetry": 0.23}}}, "ground_state": {"method": "r²SCAN", "program": "dft", "energy_above_hull_meV_per_atom": 139, "magnetic_order": "antiferromagnetic"}, "notes_on_the_results": {"notes": ["By Löwdin's projections, Al's p orbital along the axis of Vzz holds 0.70 electrons, and the two across it 0.87 each on average. These counts move charge from anions to cations, so they compare only between sites with like neighbours, and to about 0.03 electron. In our tests an imbalance of under 0.2 electron followed the gradient poorly.", "At La, Co and C, a coarser mesh of k-points may change the gradient by up to a quarter, or by 0.04 × 10²¹ V/m² where it is small.", "Where the asymmetry is near 1, Vzz's sign and axis say little.", "The remaining notes are on the crystal's structure and ground state.", "DFT often gives a metal weak moments that the real one lacks, so this one's may not be real."]}, "run_times": {"this_property": ["r²SCAN single point with electric field gradients, 2 runs (20 atoms, spin-polarised): 85 s (288 k-points) and 2.2 min (616 k-points) on 16 vCPUs (Intel Xeon).", "r²SCAN single point (20 atoms, 336 k-points, spin-polarised): 2.5 min on 16 vCPUs (Intel Xeon).", "Together these used 98 vCPU-minutes."]}}